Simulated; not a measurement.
{"formula": "NiAs2", "space_group": "Pa-3", "property": "Seebeck coefficient against doping and temperature", "of": {"carriers": "holes"}, "method": {"name": "Boltzmann equation at a constant relaxation time, on r²SCAN's bands with spin–orbit coupling", "program": "The DFT code and BoltzTraP2 26.3.1", "known_error": "In our tests on six undoped semimetals at 300 K, it had the wrong sign in four, and missed the measured coefficients by 9 to 177 μV/K. In later tests with the DFT code on ScAs and WSi₂, whose bands overlap by over 1 eV, it had the right signs, and missed their small coefficients by up to 7 μV/K. Our only test on a doped crystal whose bands overlap by over 0.1 eV in r²SCAN was Cu₃SbSe₄, which is really a semiconductor, and there it missed measured coefficients by up to 340 μV/K."}, "notes": ["BoltzTraP2 interpolated the bands from 647 k-points that symmetry leaves distinct, and misses further points near the edges by about 5 meV.", "Each mass is that of one parabolic band with as many holes and the same conductivity or Seebeck coefficient. Those are of the holes alone, and count the undoped crystal's own among them.", "While one sign of carrier conducts, the coefficient depends on how the relaxation time changes with energy, and not on its length. The second set of values has scattering in proportion to the density of states, which in doped crystals missed measurements by more, nearly always falling short, and sometimes had the wrong sign. Among undoped semimetals it had the measured sign in CoSi, NbP, NbAs, TaAs and ScAs, but on r²SCAN's bands not in Fe₂VAl.", "Doping only moves the Fermi level in the static crystal's bands, which is crude at 10²¹ per cm³. Phonon drag and polarons are left out, and whether the crystal can be so doped or so heated isn't calculated.", "The remaining notes are on the crystal's structure and ground state.", "The measured crystal that matches it was made under high pressure, and may be only metastable at normal pressure.", "A real form can lie above another if it is made at high pressure or temperature. DFT can also misrank two forms, as r²SCAN puts rutile above anatase, and hcp Co above bcc."], "caution": "Some of these results are doubtful; see the notes after them.", "structure": {"cell": {"a": 5.75}, "sites": [["Ni", "4a", 0, 0, 0], ["As", "8c", 0.3781, 0.3781, 0.3781]], "relaxed_in": "r²SCAN", "starting_structure": "a measured one from the Crystallography Open Database"}, "values": {"net_doping_per_cm3": [1e+18, 1e+19, 1e+20, 1e+21], "seebeck_coefficient_microvolt_per_K": {"300 K": [28, 28, 28, 30], "600 K": [40, 41, 42, 48], "900 K": [40, 40, 42, 53]}, "seebeck_coefficient_with_scattering_by_density_of_states_microvolt_per_K": {"300 K": [11, 11, 12, 21], "600 K": [19, 19, 21, 37], "900 K": [24, 24, 26, 41]}, "conductivity_over_relaxation_time_1e18_per_ohm_m_s": {"300 K": [110, 110, 110, 140], "600 K": [120, 120, 120, 150], "900 K": [130, 130, 130, 150]}, "undoped_seebeck_coefficient_microvolt_per_K": {"300 K": 28, "600 K": 40, "900 K": 40}, "undoped_seebeck_coefficient_with_scattering_by_density_of_states_microvolt_per_K": {"300 K": 11, "600 K": 19, "900 K": 24}, "undoped_conductivity_over_relaxation_time_1e18_per_ohm_m_s": {"300 K": 110, "600 K": 120, "900 K": 130}, "undoped_carriers_of_each_sign_per_cm3": {"300 K": 7e+20, "600 K": 8.1e+20, "900 K": 9.7e+20}, "fermi_level_below_the_valence_band_top_eV": {"300 K": [0.16, 0.16, 0.16, 0.22], "600 K": [0.15, 0.15, 0.16, 0.22], "900 K": [0.14, 0.14, 0.15, 0.22]}, "conductivity_mass_in_electron_masses": {"300 K": [0.27, 0.27, 0.28, 0.32], "600 K": [0.3, 0.3, 0.31, 0.34], "900 K": [0.34, 0.34, 0.34, 0.37]}, "seebeck_mass_in_electron_masses": {"300 K": [1.9, 1.9, 1.9, 1.9], "600 K": [1.9, 1.9, 1.9, 1.8], "900 K": [1.8, 1.8, 1.8, 1.7]}, "highest_power_factor_over_relaxation_time_1e10_W_per_m_K2_s": {"300 K": 13, "600 K": 33, "900 K": 42}, "doping_at_that_power_factor_per_cm3": {"300 K": 1e+21, "600 K": 1e+21, "900 K": 1e+21}, "seebeck_coefficient_at_that_power_factor_microvolt_per_K": {"300 K": 30, "600 K": 48, "900 K": 53}, "overlap_of_these_bands_eV": 0.39}, "ground_state": {"method": "r²SCAN", "program": "dft", "energy_above_hull_meV_per_atom": 18, "magnetic_order": "none"}, "notes_on_the_results": {"notes": ["The undoped crystal's own electrons and holes change the coefficient by 10 μV/K or more up to 10²¹ per cm³ at 300 K, up to 10²¹ at 600 K and up to 10²¹ at 900 K, and the second set's often at heavier doping and lower temperature too. Those values hang on the overlap, and on giving electrons and holes the same relaxation time. r²SCAN can close a real gap. HSE06 gives these bands no gap.", "The bands have an overlap of 0.39 eV, against an overlap of 0.38 eV without spin–orbit coupling. A narrow gap or an overlap can change much with the method, and these results with it.", "Within 0.3 eV of their top, the valence bands have maxima at a point near k = (0.35, 0, 0.32) (12 valleys) and at a point near k = (0.26, 0, 0) (6 valleys, 0.02 eV lower). Here k is in the reciprocal axes of the conventional cell. Valleys with a barrier of under 15 meV between them count as one.", "If the real crystal has a gap, even HSE06 may leave it too narrow or closed, since the structure was relaxed without one, which can move the bonds that set it.", "The undoped values hang on the overlap, and the coefficient above all on the assumption that electrons and holes have the same relaxation time.", "The highest power factor is sought among the dopings of 10¹⁷ to 10²¹ per cm³ that give the coefficient the carriers' own sign, and leave the Fermi level within 0.5 eV of the overlap. At 300, 600 and 900 K it is still rising at one of those limits. At 300, 600 and 900 K its coefficient is under 100 μV/K in size, so the carriers' own conduction of heat would leave a poor thermoelectric.", "The remaining notes are on the crystal's structure and ground state.", "The crystal lies 18 meV per atom above another structure of this formula, a measured one (COD 9012572) in space group Pnnm."]}, "run_times": {"this_property": ["r²SCAN+SOC single point with band energies, 6 runs (12 atoms, 250 k-points): from 19 s (bands at 22 k-points) to 42 s (bands at 133 k-points) on 16 vCPUs (AMD EPYC), summing to 3.6 min.", "BoltzTraP2, band interpolation and Boltzmann transport (12 atoms, 12 bands, 647 irreducible k-points): 21 s on 4 vCPUs (Intel Xeon).", "BoltzTraP2, band interpolation and search for valleys (12 atoms, 12 bands, 647 irreducible k-points): 18 s on 4 vCPUs (Intel Xeon).", "Together these used 60 vCPU-minutes."]}}